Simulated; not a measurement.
{"formula": "Cs3U2SCl10", "space_group": "I4/mmm", "property": "magnetic ground state among collinear orders", "method": {"name": "r²SCAN+U (U = 1 eV on uranium)", "program": "dft", "known_error": "On oxides and halides of Ce and uranium we have tested it on only two measured magnets, which are too few to give its error."}, "notes": ["The moments are spins alone, and a site's is that within a sphere whose radius is about 0.4 of its atom's shortest bond.", "A label such as Cl1 counts that element's sites, in the structure's order.", "The values with spin–orbit coupling rest on a further run, with no atom moved and the spins started along c. All the others leave it out. A small change in an actinide's spin doesn't show that the coupling matters little.", "The moments on uranium are the spins alone, without the orbital moment, which opposes the spin and is usually as large or larger. The real moments on uranium, and their order, may be quite different, or they may vanish.", "In our tests on UO₂, CeO₂ and CeF₃, the gap in r²SCAN+U was about 1 to 3 eV too narrow (against the measured gaps in Chen and Kaltsoyannis, J. Phys. Chem. C 126, 11426, 2022; Lukens et al., Chemical Science, 2023; and Itoh et al., Journal of Luminescence, 2009)."], "caution": "Some of these results are doubtful; see the notes after them.", "structure": {"cell": {"a": 7.453, "c": 21.241}, "sites": [["Cs", "2a", 0, 0, 0], ["Cs", "4d", 0, 0.5, 0.25], ["U", "4e", 0, 0, 0.3798], ["S", "2b", 0, 0, 0.5], ["Cl", "4e", 0, 0, 0.2561], ["Cl", "16m", 0.2462, 0.2462, 0.3741]], "relaxed_in": "r²SCAN+U (U = 1 eV on uranium)", "starting_structure": "a calculated one, made by putting other elements into a structure from the Materials Project or the Crystallography Open Database and relaxing it with the learned potential PET-OMat"}, "values": {"magnetic_order": "ferromagnetic", "kind_of_order_is_decided_in_this_method": false, "net_moment_μB_per_formula_unit": 3.0, "magnetisation_T": 0.059, "site_moments_μB": {"U": 1.54, "S": -0.12, "Cl1": -0.04}, "with_spin_orbit": {"sizes_of_spin_moments_μB": {"U": 1.37}, "net_spin_moment_μB_per_formula_unit": 2.7}, "without_it_on_the_same_k_points": {"sizes_of_spin_moments_μB": {"U": 1.54}, "net_spin_moment_μB_per_formula_unit": 3.0}}, "ground_state": {"method": "r²SCAN+U", "program": "dft", "energy_above_hull_meV_per_atom": 60}, "notes_on_the_results": {"notes": ["By their coarse meshes of k-points, the list's energies can be several meV off.", "The magnetic order is undecided, since the lowest states are too close to rank with confidence. One of them has opposed spins and no net moment, and the values are for another. The pairs that S bridges at over 140° are U–S–U at 5.11 Å (180°).", "No state is clearly lower than this one, of those found from ten collinear starts. The list's distances and energies, per U, are from rougher runs with fewer k-points, on the structure relaxed from parallel spins. With the full k-points, and relaxed only where that promised a gain, the best other state lies 0.1 meV per U lower. That is so slight that parallel spins are shown by convention. In the rougher runs, an opposed order at +0.2 meV per U has a gap in r²SCAN+U that is 0.07 eV wider than parallel spins'. The list leaves out further states, from +90 up. In the list, the state at +152 is a metal.", "The electrons with a U may settle in several states, and this is the lowest that a search found in this cell. A run that starts from free atoms' orbitals, with high parallel spins, ends instead in a metal. That lies 24 meV per atom above the lowest state that a search of the orbitals finds, with both on a starting guess that a learned potential had relaxed and DFT hadn't."]}}